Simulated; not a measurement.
{"formula": "KTaS5", "space_group": "P2_1/c", "property": "point defect", "of": {"defect": "N on S's site", "site": ["S", "4e", 0.1112, 0.7308, 0.7378]}, "method": {"name": "r²SCAN supercell at one k-point, searched from several starting structures in PBEsol, corrected for its size, and set against HSE06's band edges", "program": "VASP 6.6.1, with our DFT code for the band edges and the permittivity, and pydefect 0.10.1 for the correction", "known_error": "Twenty-four acceptors' levels were 0.26 eV from measured ones on average, and mostly too deep, and localised holes were up to 0.8 eV too deep; formation energies were 0.5 eV off for Schottky and Frenkel pairs, nearly all in halides, and a like calculation of neutral oxygen vacancies was 0.8 eV off."}, "notes": ["N₂ is taken as no richer than at 1000 K and 1 bar, and all else is at 0 K.", "The remaining notes are on the crystal's structure and ground state.", "The gap in r²SCAN is typically 20 to 30% too narrow, by our tests."], "caution": "Some of these results are doubtful; see the notes after them.", "values": {"host_band_gap_eV": 2.42, "stable_charges": [1, 0, -1], "transition_levels": [{"charges": "+1/0", "above_valence_band_eV": null, "below_conduction_band_eV": null}, {"charges": "0/-1", "above_valence_band_eV": 1.11, "below_conduction_band_eV": 1.32, "kind": "hole localised at the defect"}], "formation_energy_with_fermi_level_at_valence_band_top_eV": {"+1": 2.3, "0": 2.62, "-1": 3.72}, "formation_energy_with_fermi_level_in_mid_gap_eV": 2.51, "growth_for_these_energies": {"favours_the_defect": "most", "chemical_potentials_from_elements_at_0_K_eV": {"N": -1.03, "S": -0.05}, "in_equilibrium_with": ["N₂ gas at 1000 K and 1 bar", "solid KTaS₃ from Alexandria"]}, "unpaired_electrons": {"+1": 0, "0": 1, "-1": 0}, "capture_of_a_carrier": {"charge_before": 0, "captures": "electron", "zero_phonon_line_eV": 1.32, "relaxation_energy_eV": 0.44, "mean_phonon_energy_meV": 52, "huang_rhys_factor": null, "classical_barrier_to_nonradiative_capture_eV": 0.43, "emission_peak_if_radiative_eV": 0.88, "emission_width_at_300_K_eV": 0.41}}, "structure": {"cell": {"a": 15.388, "b": 6.466, "c": 15.615, "beta": 120.47}, "sites": [["K", "4e", 0.1493, 0.1392, 0.0852], ["K", "4e", 0.3496, 0.6371, 0.9323], ["Ta", "4e", 0.0362, 0.0659, 0.7444], ["Ta", "4e", 0.4649, 0.5815, 0.7084], ["S", "4e", 0.0402, 0.6508, 0.3775], ["S", "4e", 0.0572, 0.5966, 0.1094], ["S", "4e", 0.1112, 0.7308, 0.7378], ["S", "4e", 0.1237, 0.1622, 0.3751], ["S", "4e", 0.2046, 0.2167, 0.8128], ["S", "4e", 0.297, 0.7385, 0.6056], ["S", "4e", 0.3754, 0.6464, 0.2496], ["S", "4e", 0.3885, 0.2471, 0.6263], ["S", "4e", 0.4453, 0.083, 0.0538], ["S", "4e", 0.4594, 0.1342, 0.3372]], "relaxed_in": "r²SCAN", "starting_structure": "a measured one from the Crystallography Open Database"}, "ground_state": {"method": "r²SCAN", "program": "our DFT code", "energy_above_hull_meV_per_atom": 0, "magnetic_order": "none"}, "notes_on_the_results": {"notes": ["Charges from +1 to −1 were calculated, in a supercell of 112 atoms whose images lie 12.9 Å apart. There, at one mean-value k-point, away from Γ, VASP relaxed eleven defect structures with PBEsol, and then, with r²SCAN, the best at each charge that the defect held. A relaxation stops, often at its first step in the second functional, once it is predicted to gain under 4 meV more in the first or 8 meV in the second, and that gain is counted. One that runs out of steps may have up to 50 meV left. The size correction (after Kumagai and Oba) uses a static permittivity taken as 6.7 to 13.0 by axis. In our DFT code's perturbation theory with r²SCAN a polar vibration is too near zero in frequency to fix the permittivity, and that vibration is taken as real and very soft. Of three sites it is on the one that is lowest at a charge of −1, by 0.40 and 0.56 eV in PBEsol. Its other charges were started only there, and on another site its levels may differ. Of the ten sites that S has, only three were calculated.", "Aligned by the mean electrostatic potential, HSE06's valence-band top lies 0.37 eV below r²SCAN's, and its conduction-band bottom 0.26 eV above r²SCAN's, whose gap is 1.79 eV with the supercell's settings. These values leave out spin–orbit coupling, which hardly changes the ground state's gap. Unless it is said below, a deep level stays put while those edges move, so its depth changes by that edge's shift.", "The level (+1/0) isn't settled, since if the localised hole comes out too deep, it comes out too near the valence band. The crossing (+1/−1) doesn't depend on that, and lies 0.71 eV above the valence-band top. At the level (0/−1) the hole is localised on and around one S (one with 1 N and 1 Ta neighbours). Its energy is taken from the orbital that it empties, in the distorted cell with that orbital filled, since r²SCAN would spread it out, and moves with the valence-band top from r²SCAN to HSE06.", "At a charge of −1, it has 1 S at 1.72 Å and 1 Ta at 2.04 Å, where S had 1 S at 2.06 Å and 1 Ta at 2.48 Å, and lies 0.5 Å off the site, and one K atom has moved 1.0 Å towards the defect's site. At a charge of +1, it has 2 S at 1.72 to 1.79 Å, where S had 1 S at 2.06 Å and 1 Ta at 2.48 Å (of which 1 Ta is now 3.23 Å away), and lies 1.1 Å off the site, and one S atom has moved 0.8 Å towards the defect's site. At a charge of 0 the defect has the localised hole. 33% of its orbital is on one S, with 29% on one N and 8% on one Ta nearby. The S's bond to N, of 1.72 Å, shortens by 0.08 Å, and its bond to Ta, of 2.44 Å, lengthens by 0.07 Å. Farther out, one K at 3.97 Å moves most, by 0.41 Å.", "At a charge of 0 the defect can capture an electron from the conduction-band bottom, which frees 1.32 eV. The atoms then move, by 3.6 amu^½ Å in mass-weighted distance, and give 0.44 eV to phonons, so the emission peaks at 0.88 eV. Of that relaxation, 0.11 eV is the correction for the cell's size, mostly for the ions' polarisation beyond it. The motion and its forces are only those within the cell. By the forces that set off that motion, the phonons' mean energy is 52 meV, and so the Huang–Rhys factor is 8.5. That makes the band 0.36 eV wide at half its height in the cold, and 0.41 eV at 300 K. The two states' parabolas cross 0.43 eV up, which is the classical barrier to capture without light. Any error in HSE06's gap passes into these energies. Stiff modes rule the phonons' mean energy, and far softer ones the atoms' motion, so that Huang–Rhys factor can't be trusted. The electron is taken from its band's edge, though by this method it first traps itself in this crystal, by 0.23 eV, which would lower the zero-phonon line by as much. In our tests in GaN, this method's emission peaks were 0.15 to 0.9 eV too low.", "These numbers aren't settled, and are only for information. Counted from the valence-band top, the runs put the level (+1/0) at 0.32 eV.", "Only the nearest neighbours are listed, so longer bonds may be left out. HSE06 often makes so wide a gap too narrow, by a few tenths of an eV or, in the widest, by over 2 eV, so levels may lie further from one edge or both than is given, and one just inside the true gap may be missed. The edges' error also passes into the formation energies of charged states, and of those with a shallow or localised carrier."]}, "run_times": {"this_property": ["Our DFT code, r²SCAN single point (56 atoms, 12 k-points): 2.0 min on 16 vCPUs (Intel Xeon).", "Our DFT code, HSE06 single point with band energies (56 atoms, 9 k-points, bands at 3 k-points): 20 min on 32 vCPUs (Intel Xeon).", "Our DFT code, r²SCAN single point with band energies (56 atoms, 20 k-points, bands at 4 k-points): 38 s on 16 vCPUs (Intel Xeon).", "Our DFT code, r²SCAN DFPT Γ-point phonons, permittivity and Born charges with their ground state (56 atoms, 15 k-points, further k-points of its own for the field's response): 9.4 min on 16 vCPUs (Intel Xeon).", "pydefect, finite-size charge corrections, 21 runs: 2 to 4 s each on 4 vCPUs, summing to 58 s.", "Its runs, timed or not, include those on the perfect crystal, and any on an element, but not those behind its hull of competing phases."]}}